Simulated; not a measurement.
{"formula": "SiAsSe3", "space_group": "R-3", "property": "refractive index and optical absorption", "method": {"name": "r²SCAN+rVV10 by independent particles, moved to HSE06's gap, without excitons, local fields, phonons or spin–orbit coupling", "program": "dft", "known_error": "In our tests on 54 crystals with direct gaps over 1.2 eV, it missed the refractive index measured below the gap by 3% on average, while Abbe numbers were about a quarter too high, and absorption near the edge was often only half the measured."}, "notes": ["Local fields would lower the index and the absorption most for light polarised perpendicular to its layers. In our tests on four layered semiconductors, that index less the one within the layers was 0.2 to 0.6 too high, so a large birefringence may be half the real one, and a small one many times too small or of the wrong sign.", "The onsets share the error of HSE06's gap. In our tests on 150 semiconductors to which it gave 1 to 4 eV, HSE06 missed the measured gap by 0.3 eV on average, and was up to about 1 eV too narrow in ionic ones.", "Coordinates of k are in the reciprocal axes of the conventional cell.", "The remaining notes are on the crystal's structure and ground state.", "The gap in r²SCAN+rVV10 is typically 20 to 30% too narrow, by our tests."], "caution": "Some of these results are doubtful; see the notes after them.", "structure": {"cell": {"a": 6.425, "c": 21.658}, "sites": [["As", "6c", 0, 0, 0.1943], ["Si", "6c", 0, 0, 0.447], ["Se", "18f", -0.0115, 0.3287, 0.5893]], "relaxed_in": "r²SCAN+rVV10", "starting_structure": "a guess, made by putting other elements into a known structure and scaling its cell"}, "values": {"refractive_index_at_long_wavelengths": 2.98, "electronic_permittivity": 8.88, "refractive_index_at_589_nm": 3.49, "refractive_index_at_589_nm_by_polarisation": {"across c": 3.62, "along c": 3.22}, "birefringence_at_long_wavelengths": 0.325, "birefringence_at_589_nm": 0.399, "abbe_number": null, "onset_of_direct_absorption_at_1_per_μm_eV": 2.21, "onset_above_band_gap_eV": 0.44, "onset_of_direct_absorption_at_10_per_μm_eV": 2.58, "direct_absorption_at_589_nm_per_μm": 0.65, "efficiency_of_an_ideal_solar_cell_0.5_μm_thick_by_direct_absorption_percent": 16.5}, "ground_state": {"method": "r²SCAN+rVV10", "program": "dft", "energy_above_hull_meV_per_atom": 66, "magnetic_order": "none"}, "notes_on_the_results": {"notes": ["Every transition is moved up by 0.39 eV, which makes the least direct gap 1.91 eV, as in HSE06. The band gap in HSE06 is 1.77 eV, and without phonons nothing is absorbed between the two.", "The transition across r²SCAN+rVV10's least direct gap, at the zone-boundary point k = (0, 0, 1.5), is weak: its Kane energy 2|p|²/m is 0.93 eV, as a mean over polarisations (0.00 across c and 2.8 along c). The first transition at that point whose mean Kane energy is 1 eV or more lies 0.70 eV higher.", "Some polarisation reaches 1 per μm at 1.97 eV, and at 2.32 eV all of them do, a spread of 0.35 eV. By axis, it is first reached at 2.32 eV across c and 1.97 eV along c.", "Up to 9 eV, the mean ε₂, smoothed, has peaks of 14 at 3.8 eV, 9.5 at 5.4 eV and 9.7 at 6.7 eV.", "Light of 589 nm lies above the direct gap, so the index there is the real part of a complex one, which we haven't tested and which can change fast with the wavelength. The mean index rises by 0.6829 from 656 to 486 nm, for an Abbe number of 3.7, which doesn't count, since the crystal absorbs at or near those wavelengths.", "Sunlight (AM1.5G) offers 20.5 mA/cm² above the band gap of 1.77 eV, of which a film 500 nm thick on a mirror, with no reflection at its front, absorbs 12.3 by direct transitions. With only the radiative loss of a perfect absorber with that gap, a film's efficiency would be 16.5%.", "The remaining notes are on the crystal's structure and ground state.", "The crystal's relaxation moved far from the starting structure."]}, "run_times": {"this_property": ["HSE06 single point with band energies (10 atoms, 81 k-points, bands at 5 k-points): 29 s on 16 vCPUs (AMD EPYC).", "r²SCAN+rVV10 single point with independent-particle optics, 2 runs (10 atoms, 81 k-points): 21 s (1 k-point for the optics, 19 empty bands) and 3.8 min (48 empty bands) on 4 vCPUs (AMD EPYC).", "Together these used 24 vCPU-minutes."]}}